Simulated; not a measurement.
{"formula": "TiVO4", "space_group": "C2/m", "property": "relaxed structure and formation energy", "method": {"name": "r²SCAN+U (U = 1.4 eV on Ti and 1 eV on V)", "program": "dft", "known_error": "On oxides and halides with a U in our tests, it missed measured formation enthalpies by 0.03 eV per atom and volumes by 1% on average. Its competing phases and elements may have used any of our builds. Put on one zero, their energies agreed within 0.13 meV per atom in nine of ten, but about one magnetic run in fifty ended in another state."}, "notes": ["A learned potential took the relaxation's first steps, and DFT finished it. No distortion of lower symmetry was looked for, except any that an order of spins or orbitals brings, so the crystal may be unstable against one.", "The hull is built from a list of measured and predicted phases of these elements, in the same method. Most of those were relaxed by a learned potential and then loosely by DFT, which in a few left the potential's cell as it was.", "The energies of the metals with a U, and of O₂, F₂ and Cl₂, each have a shift that is fitted to measured formation enthalpies.", "A label such as O1 counts that element's sites, in the structure's order.", "The formation energy is relative to Ti's fitted energy, V's fitted energy and O₂'s fitted energy.", "In our tests on six oxides and oxyhalides of Ti or V with one d electron, the gap in r²SCAN with a U was 0.1 to 0.7 eV too narrow in three, but about 0.8 too wide in the three whose measured gaps are only 0.1 to 0.2 eV.", "r²SCAN+U can choose the wrong magnetic order, or give one to a crystal that really has none.", "A U can give moments to a compound with one d electron that really has none, as it does the metal SrVO₃, and VO₂, whose ions really pair."], "caution": "Some of these results are doubtful; see the notes after them.", "structure": {"cell": {"a": 12.203, "b": 3.741, "c": 6.45, "beta": 106.91}, "sites": [["Ti", "4i", 0.1006, 0, 0.197], ["V", "4i", 0.1982, 0, 0.7809], ["O", "4i", 0.0576, 0, 0.8724], ["O", "4i", 0.1337, 0, 0.5147], ["O", "4i", 0.2614, 0, 0.1454], ["O", "4i", 0.3593, 0, 0.7856]], "relaxed_in": "r²SCAN+U (U = 1.4 eV on Ti and 1 eV on V)", "before_relaxation": {"source": "a calculated one from the Alexandria database", "space_group": "C2/m", "cell": {"a": 12.389, "b": 3.794, "c": 6.487, "beta": 106.94}, "sites": [["Ti", "4i", 0.0982, 0, 0.2021], ["V", "4i", 0.2012, 0, 0.7882], ["O", "4i", 0.0564, 0, 0.8689], ["O", "4i", 0.1356, 0, 0.5136], ["O", "4i", 0.2591, 0, 0.1402], ["O", "4i", 0.3611, 0, 0.7889]]}}, "values": {"formation_energy_eV_per_atom": -2.878, "energy_above_hull_meV_per_atom": 5, "band_gap_eV": 1.24, "gap_is_direct": false, "least_direct_gap_eV": 1.28, "density_g_per_cm3": 3.84, "volume_Å3_per_atom": 11.74, "magnetic_order": "ferromagnetic", "kind_of_order_is_decided_in_this_method": false, "net_moment_μB_per_formula_unit": 1.0, "dimensions_of_bonding": 3, "is_polar": false, "nearest_neighbours_Å": {"V–O": 1.67, "Ti–O": 1.85}, "neighbours": {"Ti": "6 O at 1.85 to 2.08 Å [TiO₆ octahedron, uneven bonds, angles 77 to 104°]", "V": "6 O (1 at 1.67, 4 at 1.96 to 1.97 and 1 at 2.25 Å) [VO₆ octahedron, uneven bonds, angles 76 to 105°]", "O1": "2 Ti at 1.85 and 2.00 Å and 1 V at 1.97 Å", "O2": "1 V at 1.67 Å and 1 Ti at 1.97 Å (V–O–Ti 164°)", "O3": "3 V (2 at 1.96 and 1 at 2.25 Å) and 1 Ti at 2.08 Å", "O4": "2 Ti at 1.93 Å and 1 V at 1.96 Å"}, "shortest_distances_of_other_pairs_Å": {"Ti–Ti": 2.98, "Ti–V": 3.06, "V–V": 3.32}, "lowest_mixture_of_other_formulas": [{"formula": "TiO2", "space_group": "I4_1/amd", "share_of_atoms": 0.5, "formation_energy_eV_per_atom": -3.301, "structure_is_from": "the Materials Project"}, {"formula": "VO2", "space_group": "P2_1/c", "share_of_atoms": 0.5, "formation_energy_eV_per_atom": -2.465, "structure_is_from": "our own calculations"}], "energy_above_that_mixture_meV_per_atom": 5}, "notes_on_the_results": {"notes": ["Through its 6 O, Ti shares edges with 1 Ti and 3 V, and corners with 2 Ti (Ti–O–Ti 152°) and 2 V. Through its 6 O, V shares edges with 3 Ti and 2 V, and corners with 2 Ti and 2 V (V–O–V 146°).", "The TiO₂ in the mixture lies 8 meV per atom below its usual form, which is in space group P4_2/mnm (COD 9001681).", "Another structure of this formula, one from the Materials Project in space group I4_1md, lies 16 meV per atom above the crystal.", "The relaxed crystal is itself among the listed phases, one from Alexandria.", "The magnetic order is undecided, since the lowest states are too close to rank with confidence.", "Occupations of the d shells' natural orbitals, out of 1 for each spin, with U = 1.4 eV on Ti and 1 eV on V: Ti, majority 0.29, 0.28, 0.20, 0.16, 0.15 and minority 0.29, 0.28, 0.18, 0.15 × 2; V, majority 0.97, 0.34, 0.28 × 2, 0.25 and minority 0.30, 0.26, 0.21, 0.20, 0.10.", "The electrons with a U may settle in several states, and this is the lowest that a search found in this cell.", "The band gap is indirect, from a point near k = (0.02, 0.46, 0.46) to a point near k = (0.7, 0.34, 0.16). Both edges of the gap belong to the majority spin. The least direct gap within one spin lies at a point near k = (0.11, 0.44, 0.11). Here k is in the reciprocal axes of the conventional cell."]}, "run_times": {"relaxation_and_ground_state": ["The learned potential PET-OMat, first guess at the structure, which DFT may not use (12 atoms): 10 s on 4 vCPUs (Intel Xeon).", "r²SCAN+U single point, 16 runs: from 5 s (12 atoms, 72 k-points, light settings) to 20 s (24 atoms, 36 k-points, spin-polarised, light settings) on 4 vCPUs (AMD EPYC), summing to 3.1 min.", "r²SCAN+U single point, 8 runs (spin-polarised): from 6 s (12 atoms, 192 k-points, light settings) to 28 s (48 atoms, 48 k-points, light settings) on 16 vCPUs (AMD EPYC), summing to 1.7 min.", "r²SCAN+U search for the lowest filling of the orbitals, 2 runs (12 atoms, 16 k-points, spin-polarised, light settings): 6 to 16 s each on 4 vCPUs (AMD EPYC).", "r²SCAN+U relaxation, 2 runs (spin-polarised): 9 s (24 atoms, 36 k-points, 6 steps) and 15 s (12 atoms, 72 k-points, 9 steps) on 16 vCPUs (AMD EPYC).", "r²SCAN+U single point with band energies, 3 runs (12 atoms, 288 k-points, spin-polarised): from 8 s (bands at 15 k-points) to 12 s (bands at 144 k-points) on 16 vCPUs (AMD EPYC), summing to 30 s.", "Together these used 56 vCPU-minutes."]}}